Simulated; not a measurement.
{"formula": "PrN", "space_group": "Fm-3m", "property": "relaxed structure and formation energy", "method": {"name": "r²SCAN", "program": "our DFT code", "known_error": "On compounds of trivalent lanthanides with 4f in the core in our tests, it missed measured volumes by 1.5% and five formation enthalpies by 0.1 eV per atom on average. Its competing phases and elements may have used one too. Put on one zero, their energies agreed within 0.13 meV per atom in nine of ten, but about one magnetic run in fifty ended in another state."}, "notes": ["A learned potential took the relaxation's first steps, and DFT finished it. No distortion of lower symmetry was looked for, except any that an order of spins or orbitals brings, so the crystal may be unstable against one.", "The hull is built from a list of measured and predicted phases of these elements, in the same method. Most of those were relaxed by a learned potential and then loosely by DFT, which in a few left the potential's cell as it was.", "The formation energy is relative to double hcp Pr and N₂ molecules.", "Pr is calculated as trivalent, with its 4f electrons held in the core, so their moment and levels are left out. Its PAW file is pslibrary's, regenerated with an added f projector that was set by agreement with VASP.", "Holding 4f in the core leaves false steps in formation energy from one lanthanide to the next. The energy above the hull mostly cancels these steps. A frozen 4f shell overstates the lanthanides' contraction."], "caution": "Some of these results are doubtful; see the notes after them.", "structure": {"cell": {"a": 5.216}, "sites": [["Pr", "4a", 0, 0, 0], ["N", "4b", 0.5, 0.5, 0.5]], "relaxed_in": "r²SCAN", "before_relaxation": {"source": "a measured one from the Crystallography Open Database", "space_group": "Fm-3m", "cell": {"a": 5.15}, "sites": [["Pr", "4a", 0, 0, 0], ["N", "4b", 0.5, 0.5, 0.5]]}}, "values": {"formation_energy_eV_per_atom": -1.501, "energy_above_hull_meV_per_atom": 0, "band_gap_eV": 0.1, "gap_is_direct": false, "least_direct_gap_eV": 0.15, "density_g_per_cm3": 7.25, "volume_Å3_per_atom": 17.73, "magnetic_order_without_4f_moments": "none", "dimensions_of_bonding": 3, "is_polar": false, "nearest_neighbours_Å": {"Pr–N": 2.61}, "neighbours": {"Pr": "6 N at 2.61 Å and 12 Pr at 3.69 Å [PrN₆ octahedron]", "N": "6 Pr at 2.61 Å"}, "lowest_mixture_of_other_formulas": [{"formula": "Pr6N5", "space_group": "C2/m", "share_of_atoms": 0.917, "formation_energy_eV_per_atom": -1.377, "structure_is_from": "Alexandria"}, {"formula": "N2", "space_group": "Pa-3", "share_of_atoms": 0.083, "formation_energy_eV_per_atom": -0.016, "structure_is_from": "the Materials Project"}], "energy_above_that_mixture_meV_per_atom": -238}, "measured": ["Measured at an unlisted temperature: a = 5.150 Å (Holleck and Smailos, Journal of Nuclear Materials 91, 237, 1980; COD 1538278). The relaxed volume is 3.9% larger.", "Measured: density 7.46 g/cm³ (cubic, 298 K).", "Measured: density 7.49 g/cm³ (cubic, theoretical density).", "Measured: formation enthalpy -327 kJ/mol (rock salt).", "Measured: formation enthalpy -321.3 kJ/mol (powder, 298 K, oxide melt solution calorimetry).", "Measured: smallest direct gap 1.03 eV (optical absorption edge).", "Measured: volume 17.12 Å³/atom (diffraction).", "Measured: volume 18.63 Å³/atom (diffraction).", "Measured: volume 16.93 Å³/atom (diffraction)."], "notes_on_the_results": {"notes": ["With a gap as narrow as this crystal's, r²SCAN can put the wrong valley lowest, as it does in Ge.", "Through its 6 N, Pr shares edges with 12 Pr, and corners with 6 Pr (Pr–N–Pr 180°).", "Learned potentials relaxed some other structures of this formula and put them higher, and DFT didn't calculate them. The nearest are in space groups P6_3mc, F-43m and P4/nmm, and are estimated to lie about 85, 160 and 305 meV per atom higher.", "The relaxed crystal is itself among the listed phases, one from the Materials Project, and the Materials Project or the COD lists a sample in its space group.", "No lower state came from starting with parallel spins.", "The band gap is indirect, from Γ to X. The least direct gap lies at X.", "In r²SCAN, a gap as narrow as this crystal's is often half the real one, or less."]}, "run_times": {"relaxation_and_ground_state": ["Our DFT code, r²SCAN single point, 4 runs (2 atoms): from 5 s (7×7×7 k-mesh, spin-polarised) to 5 s (12×12×12 k-mesh, spin-polarised, light settings) on 4 vCPUs (AMD EPYC), summing to 20 s.", "Our DFT code, r²SCAN relaxation, 3 runs (2 atoms): from 4 s (14×14×14 k-mesh, 4 steps) to 9 s (18×18×18 k-mesh, 4 steps) on 4 vCPUs (AMD EPYC), summing to 18 s.", "Our DFT code, r²SCAN single point with band energies, 3 runs (2 atoms, 11×11×11 k-mesh): from 3 s (bands at 3 k-points) to 5 s (bands at 199 k-points) on 4 vCPUs (AMD EPYC), summing to 12 s.", "Together these used 3.3 vCPU-minutes."]}}